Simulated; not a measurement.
{"formula": "Si3C", "space_group": "P-4m2", "property": "Seebeck coefficient against doping and temperature", "of": {"carriers": "holes"}, "method": {"name": "Boltzmann equation at a constant relaxation time, on r²SCAN's bands with spin–orbit coupling", "program": "The DFT code and BoltzTraP2 26.3.1", "known_error": "In our tests on six undoped semimetals at 300 K, it had the wrong sign in four, and missed the measured coefficients by 9 to 177 μV/K. In later tests with the DFT code on ScAs and WSi₂, whose bands overlap by over 1 eV, it had the right signs, and missed their small coefficients by up to 7 μV/K. Our only test on a doped crystal whose bands overlap by over 0.1 eV in r²SCAN was Cu₃SbSe₄, which is really a semiconductor, and there it missed measured coefficients by up to 340 μV/K."}, "notes": ["BoltzTraP2 interpolated the bands from 740 k-points that symmetry leaves distinct, and misses further points near the edges by about 5 meV.", "Each mass is that of one parabolic band with as many holes and the same conductivity or Seebeck coefficient. Those are of the holes alone, and count the undoped crystal's own among them.", "The values without an axis are for grains of all orientations side by side.", "While one sign of carrier conducts, the coefficient depends on how the relaxation time changes with energy, and not on its length. The second set of values has scattering in proportion to the density of states, which in doped crystals missed measurements by more, nearly always falling short, and sometimes had the wrong sign. Among undoped semimetals it had the measured sign in CoSi, NbP, NbAs, TaAs and ScAs, but on r²SCAN's bands not in Fe₂VAl.", "Doping only moves the Fermi level in the static crystal's bands, which is crude at 10²¹ per cm³. Phonon drag and polarons are left out, and whether the crystal can be so doped or so heated isn't calculated."], "caution": "Some of these results are doubtful; see the notes after them.", "structure": {"cell": {"a": 3.429, "c": 5}, "sites": [["Si", "1a", 0, 0, 0], ["Si", "2g", 0, 0.5, 0.297], ["C", "1c", 0.5, 0.5, 0.5]], "relaxed_in": "r²SCAN", "starting_structure": "an ordered model of a disordered alloy, made by putting other elements into a structure from the Materials Project or the Crystallography Open Database and relaxing it with the learned potential PET-OMat"}, "values": {"net_doping_per_cm3": [1e+18, 1e+19, 1e+20, 1e+21], "seebeck_coefficient_microvolt_per_K": {"300 K": [12, 13, 22, 52], "600 K": [34, 36, 47, 87], "900 K": [50, 51, 62, 104]}, "seebeck_coefficient_with_scattering_by_density_of_states_microvolt_per_K": {"300 K": [16, 17, 20, 3], "600 K": [-12, -11, -4, 19], "900 K": [-32, -31, -24, 23]}, "seebeck_coefficient_by_axis_microvolt_per_K": {"a": {"300 K": [22, 23, 30, 54], "600 K": [50, 51, 62, 91], "900 K": [70, 71, 81, 112]}, "c": {"300 K": [-30, -29, -17, 37], "600 K": [-34, -33, -23, 48], "900 K": [-37, -36, -29, 38]}}, "conductivity_over_relaxation_time_1e18_per_ohm_m_s": {"300 K": [37, 37, 39, 92], "600 K": [45, 45, 47, 93], "900 K": [55, 55, 57, 97]}, "conductivity_over_relaxation_time_by_axis_1e18_per_ohm_m_s": {"a": {"300 K": [46, 46, 49, 120], "600 K": [55, 55, 59, 130], "900 K": [68, 68, 71, 130]}, "c": {"300 K": [21, 21, 19, 30], "600 K": [25, 25, 24, 30], "900 K": [31, 31, 30, 31]}}, "undoped_seebeck_coefficient_microvolt_per_K": {"300 K": 12, "600 K": 34, "900 K": 50}, "undoped_seebeck_coefficient_with_scattering_by_density_of_states_microvolt_per_K": {"300 K": 16, "600 K": -12, "900 K": -32}, "undoped_seebeck_coefficient_by_axis_microvolt_per_K": {"a": {"300 K": 22, "600 K": 50, "900 K": 70}, "c": {"300 K": -31, "600 K": -34, "900 K": -37}}, "undoped_conductivity_over_relaxation_time_1e18_per_ohm_m_s": {"300 K": 37, "600 K": 45, "900 K": 55}, "undoped_conductivity_over_relaxation_time_by_axis_1e18_per_ohm_m_s": {"a": {"300 K": 46, "600 K": 55, "900 K": 67}, "c": {"300 K": 21, "600 K": 25, "900 K": 31}}, "undoped_carriers_of_each_sign_per_cm3": {"300 K": 1.6e+20, "600 K": 2.2e+20, "900 K": 3.2e+20}, "fermi_level_below_the_valence_band_top_eV": {"300 K": [0.16, 0.16, 0.18, 0.32], "600 K": [0.15, 0.15, 0.17, 0.31], "900 K": [0.14, 0.14, 0.16, 0.29]}, "conductivity_mass_in_electron_masses": {"300 K": [0.22, 0.23, 0.23, 0.31], "600 K": [0.26, 0.26, 0.27, 0.32], "900 K": [0.29, 0.29, 0.3, 0.34]}, "seebeck_mass_in_electron_masses": {"300 K": [0.93, 0.94, 0.99, 1.9], "600 K": [1.2, 1.2, 1.3, 1.8], "900 K": [1.5, 1.5, 1.5, 1.8]}, "highest_power_factor_over_relaxation_time_1e10_W_per_m_K2_s": {"300 K": 25, "600 K": 70, "900 K": 100}, "doping_at_that_power_factor_per_cm3": {"300 K": 1e+21, "600 K": 1e+21, "900 K": 1e+21}, "seebeck_coefficient_at_that_power_factor_microvolt_per_K": {"300 K": 52, "600 K": 87, "900 K": 104}, "overlap_of_these_bands_eV": 0.35}, "ground_state": {"method": "r²SCAN", "program": "dft", "energy_above_hull_meV_per_atom": 412, "magnetic_order": "none"}, "notes_on_the_results": {"notes": ["The undoped crystal's own electrons and holes change the coefficient by 10 μV/K or more up to 10²⁰ per cm³ at 300 K, up to 10²¹ at 600 K and up to 10²¹ at 900 K, and the second set's often at heavier doping and lower temperature too. Those values hang on the overlap, and on giving electrons and holes the same relaxation time. r²SCAN can close a real gap. HSE06 gives these bands no gap.", "The bands have an overlap of 0.35 eV, against an overlap of 0.38 eV without spin–orbit coupling. A narrow gap or an overlap can change much with the method, and these results with it.", "Within 0.3 eV of their top, the valence bands have maxima at Γ (one valley), at a point near k = (0.17, 0, 0) (4 valleys, 0.04 eV lower) and at R (2 valleys, 0.25 eV lower). Here k is in the reciprocal axes of the conventional cell. Valleys with a barrier of under 15 meV between them count as one.", "If the real crystal has a gap, even HSE06 may leave it too narrow or closed, since the structure was relaxed without one, which can move the bonds that set it.", "The undoped values hang on the overlap, and the coefficient above all on the assumption that electrons and holes have the same relaxation time. At 600 and 900 K the two sets disagree even in its sign, so the bands alone don't settle it.", "The highest power factor is sought among the dopings of 10¹⁷ to 10²¹ per cm³ that give the coefficient the carriers' own sign, and leave the Fermi level within 0.5 eV of the overlap. At 300, 600 and 900 K it is still rising at one of those limits. At 300 and 600 K its coefficient is under 100 μV/K in size, so the carriers' own conduction of heat would leave a poor thermoelectric."]}, "run_times": {"this_property": ["r²SCAN+SOC single point with band energies, 4 runs (4 atoms, 864 k-points): from 7 s (bands at 75 k-points) to 9 s (bands at 193 k-points) on 16 vCPUs (AMD EPYC), summing to 31 s.", "BoltzTraP2, band interpolation and Boltzmann transport (4 atoms, 14 bands, 740 irreducible k-points): 45 s on 4 vCPUs (Intel Xeon).", "BoltzTraP2, band interpolation and search for valleys (4 atoms, 14 bands, 740 irreducible k-points): 38 s on 4 vCPUs (Intel Xeon).", "Together these used 14 vCPU-minutes."]}}